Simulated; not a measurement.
{"reaction": "ZnMe(iBu) → ZnMe + iBu", "what": "Loss of iBu from isobutyl(methyl)zinc as a radical, in the gas", "ligands": {"Me": "methyl", "iBu": "isobutyl"}, "about": "Each species is calculated as one uncharged molecule in vacuum, in its lowest form found, whatever its form in a real solid, liquid or vapour. Molecules are chosen to fill series, and some have never been made.", "series": ["Loss of iBu from MMe(iBu) as a radical, in the gas", "Loss of X from ZnMeX as a radical, in the gas", "Loss of iBu from Zn(iBu)Z as a radical, in the gas"], "method": {"program": "The DFT code, in Gaussian basis sets, with all electrons and scalar relativity (X2C).", "structures": "Shapes, conformers and spins were searched with the learned potential OrbMol-v2. The lowest few of each spin were then relaxed in PBE0-D3(BJ), which also gave the harmonic vibrations. That used x2c-TZVPPall on C and H, and the energies' basis on other atoms.", "energies": "Single points on those structures, each with a search for lower electronic states, in x2c-TZVPPall (quadruple zeta from K on) with added diffuse functions, and with no counterpoise correction. Open shells are unrestricted, and so is a singlet where that lowers it. Each species has the spin that is lowest in ωB97M-V, which is the main method. ωB97M(2) is a double hybrid.", "CCSD(T)": "On restricted Hartree–Fock orbitals, in x2c-TZVPPall, plus MP2's change on going to x2c-QZVPPall with added diffuse functions. Hf to Hg instead have cc-pwCVTZ-PP and cc-pwCVQZ-PP, with core potentials. The valence is correlated, with any shells just under it, and the rest is frozen. It isn't extrapolated to a complete basis.", "thermal_terms": "An ideal gas at 1 bar, of rigid rotors with PBE0-D3(BJ)'s unscaled harmonic vibrations. The entropy of modes under about 100 cm⁻¹ is damped by Grimme's formula. Only one conformer counts, so entropies and free energies of floppy molecules are rough. All the methods share these terms, and the spin–orbit shift.", "charges_and_bond_orders": "Intrinsic charges and spin populations come from the DFT code's own form of intrinsic atomic orbitals, and bond orders are Wiberg–Mayer indices in similar orbitals.", "spin_orbit_coupling": "Only degenerate radicals' first-order lowering is counted, from their PBE0 orbitals, or for a free atom from the DFT code's built-in PBE atom."}, "check_against_measurements": "Bonds like this one missed the check: ωB97M-V puts the first bonds of ZnEt2, CdMe2 and HgMe2 15 to 26% over their measured values, and CCSD(T) is high too. On 36 measured main-group bond enthalpies (nearly all to H, halogens or alkyls, and none of them to Ga or In), ωB97M-V is off by a mean of 10 kJ/mol (3.1%), and passes the marks that were set beforehand.", "check_of_the_search": "Of 139 random reactions that were searched again, with 2.5 times the effort and other random starts, 0 of 263 species and 2 of 32 saddles came out over 4 kJ/mol lower. The largest fall in a barrier was 41 kJ/mol (13%). The reaction enthalpies moved by a mean of 0.1 kJ/mol (0.04%). That leaves out 1 whose repeat hadn't ended.", "products_less_reactants": {"enthalpy_at_298_K_kJ_per_mol": {"ωB97M-V": 291.9, "PBE0-D3(BJ)": 277.2, "r²SCAN-D4": 269.1, "ωB97M(2)": 300.1, "CCSD(T)": 309.0}, "agreement": "The 5 values agree on its sign. They span 40 kJ/mol, or 14% of ωB97M-V's.", "its_parts_kJ_per_mol": {"ωB97M-V electronic energy": 303.6, "spin–orbit shift": 0.0, "PBE0-D3(BJ) zero-point energy": -13.7, "heating to 298 K": 2.0}, "PBE0-D3(BJ)_entropy_at_298_K_J_per_mol_K": 167, "ωB97M-V_Gibbs_energy_at_1_bar_kJ_per_mol": {"298 K": 242, "500 K": 206, "700 K": 169}, "D3(BJ)_dispersion's_part_of_PBE0's_value_kJ_per_mol": 9.0}, "the_broken_bond_in_PBE0-D3(BJ)": {"ligand": "iBu", "distances_Å": {"Zn–C": 1.944}, "bond_order": 0.54, "relaxed_force_constant_N_per_m": 213, "ligand's_intrinsic_charge_e": -0.56, "ligand's_Bader_charge_e": -0.39, "electronic_energy_to_part_the_unrelaxed_fragments_kJ_per_mol": 329, "their_relaxation_afterwards_kJ_per_mol": {"the rest": -3, "the ligand": -37}}, "ceilings_on_the_rate": {"method": "A rough ceiling, as no path was searched: the equilibrium constant, times the rate at which the two products would rejoin if every collision of hard spheres 5 Å across did so, and at most kT/h. A barrier to rejoining, a change of spin or the need to line up makes the real rate lower, perhaps by powers of ten. It's the forward rate alone, in the high-pressure limit, so a small molecule at a reactor's pressure can be far slower, and a surface far faster. The rates aren't checked against measurements, and an error of 10 kJ/mol changes one 8-fold at 300 °C. The methods share their entropies, whose error can be tenfold too, and isn't in the spread.", "200 °C": {"log10_of_the_rate_per_s": {"ωB97M-V": -13.4, "PBE0-D3(BJ)": -11.8, "r²SCAN-D4": -10.9, "ωB97M(2)": -14.3, "CCSD(T)": -15.3}, "spread_across_methods_in_powers_of_ten": 4.4, "in_ωB97M-V": {"set_by": "the products' parting", "ΔH_kJ_per_mol": 291, "log10_of_the_prefactor_of_exp(−ΔH/RT)_per_s": 18.7}}, "300 °C": {"log10_of_the_rate_per_s": {"ωB97M-V": -7.7, "PBE0-D3(BJ)": -6.4, "r²SCAN-D4": -5.7, "ωB97M(2)": -8.5, "CCSD(T)": -9.3}, "spread_across_methods_in_powers_of_ten": 3.6, "in_ωB97M-V": {"set_by": "the products' parting", "ΔH_kJ_per_mol": 291, "log10_of_the_prefactor_of_exp(−ΔH/RT)_per_s": 18.7}}, "400 °C": {"log10_of_the_rate_per_s": {"ωB97M-V": -3.8, "PBE0-D3(BJ)": -2.6, "r²SCAN-D4": -2.0, "ωB97M(2)": -4.4, "CCSD(T)": -5.1}, "spread_across_methods_in_powers_of_ten": 3.1, "in_ωB97M-V": {"set_by": "the products' parting", "ΔH_kJ_per_mol": 290, "log10_of_the_prefactor_of_exp(−ΔH/RT)_per_s": 18.7}}}, "species": [{"species": "ZnMe(iBu)", "name": "isobutyl(methyl)zinc", "formula": "C5H12Zn", "spin": "singlet", "starts_relaxed": {"by the learned potential": 32, "by DFT, until clearly higher": 2}, "in_PBE0-D3(BJ)": {"bonds_to_the_centre": [{"ligand": "Me", "count": 1, "distances_Å": {"Zn–C": 1.929}, "bond_order": 0.55, "relaxed_force_constant_N_per_m": 227, "ligand's_intrinsic_charge_e": -0.59}, {"ligand": "iBu", "count": 1, "distances_Å": {"Zn–C": 1.944}, "bond_order": 0.54, "relaxed_force_constant_N_per_m": 213, "ligand's_intrinsic_charge_e": -0.56}], "angles_degrees": {"C–Zn–C": [179]}, "centre's_charge_e": {"intrinsic": 1.15, "Bader": 0.81}, "dipole_moment_D": 0.41, "highest_filled_level_eV": -6.8, "orbital_gap_eV": 6.51, "zero_point_energy_kJ_per_mol": 409.5, "entropy_at_298_K_J_per_mol_K": 401, "strongest_harmonic_infrared_bands_[cm⁻¹,km/mol]": [[608, 32], [715, 38], [3021, 91], [3092, 103], [3117, 84]], "atoms_Å": "Zn 0.000 0.000 0.000; C -0.326 0.090 1.899; H -1.204 0.702 2.123; H 0.526 0.526 2.427; H -0.500 -0.905 2.315; C -0.255 -2.510 -2.185; C 0.791 -1.434 -2.429; C 2.123 -1.833 -1.811; C 0.323 -0.073 -1.916; H -0.414 -2.660 -1.111; H 0.049 -3.471 -2.607; H -1.217 -2.238 -2.626; H 0.943 -1.365 -3.515; H 2.491 -2.776 -2.222; H 2.885 -1.070 -1.982; H 2.023 -1.965 -0.727; H -0.600 0.222 -2.429; H 1.064 0.695 -2.167"}}, {"species": "ZnMe", "name": "methylzinc", "formula": "CH3Zn", "spin": "doublet", "⟨S²⟩_in_ωB97M-V": 0.756, "starts_relaxed": {"by the learned potential": 16, "by DFT, until clearly higher": 3}, "in_PBE0-D3(BJ)": {"bonds_to_the_centre": [{"ligand": "Me", "count": 1, "distances_Å": {"Zn–C": 2.005}, "bond_order": 0.64, "relaxed_force_constant_N_per_m": 138, "ligand's_intrinsic_charge_e": -0.57}], "centre's_charge_e": {"intrinsic": 0.57, "Bader": 0.32}, "centre's_intrinsic_spin_population": 0.57, "dipole_moment_D": 0.25, "highest_filled_level_eV": -5.12, "orbital_gap_eV": 2.98, "zero_point_energy_kJ_per_mol": 89.6, "entropy_at_298_K_J_per_mol_K": 254, "strongest_harmonic_infrared_bands_[cm⁻¹,km/mol]": [[452, 9], [1099, 5], [1432, 8], [3048, 14], [3156, 14]], "atoms_Å": "Zn 0.000 0.000 0.000; C -0.576 1.167 -1.526; H -1.552 1.592 -1.293; H -0.636 0.559 -2.429; H 0.159 1.962 -1.656"}}, {"species": "iBu", "name": "isobutyl radical", "formula": "C4H9", "smiles": "[CH2]C(C)C", "spin": "doublet", "⟨S²⟩_in_ωB97M-V": 0.753}], "run_times": ["search over shapes, conformers and spins, with the learned potential OrbMol-v2, 3 runs (5 to 18 atoms): 18 to 70 s each on 4 vCPUs (AMD EPYC).", "PBE0-D3(BJ) relaxations and vibrations, in the DFT code (18 atoms): 163 s on 8 vCPUs (AMD EPYC).", "single points in four functionals, with PBE0's charges and bond orders, in the DFT code (18 atoms): 101 s on 8 vCPUs (AMD EPYC).", "PBE0-D3(BJ) relaxations and vibrations, in the DFT code, 2 runs (5 to 13 atoms): 43 to 45 s each on 4 vCPUs (AMD EPYC).", "single points in four functionals, with PBE0's charges and bond orders, in the DFT code, 2 runs (5 to 13 atoms): 32 to 35 s each on 4 vCPUs (AMD EPYC).", "CCSD(T) in a triple-zeta basis, and MP2 in a quadruple-zeta one, in the DFT code (18 atoms): 341 s on 16 vCPUs (Intel Xeon).", "CCSD(T) in a triple-zeta basis, and MP2 in a quadruple-zeta one, in the DFT code (5 atoms): 20 s on 4 vCPUs (AMD EPYC).", "CCSD(T) in a triple-zeta basis, and MP2 in a quadruple-zeta one, in the DFT code (13 atoms): 80 s on 8 vCPUs (AMD EPYC).", "PBE0-D3(BJ) single points of the two unrelaxed fragments, in the DFT code (5 atoms): 7 s on 4 vCPUs (AMD EPYC)."]}